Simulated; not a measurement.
{"material": "amorphous SiO₂/largely crystalline HfO₂ with an oxide layer of 75% V and 25% Ti", "family": "dipole layers between amorphous silica and largely crystalline hafnia", "design": {"dopant": "V", "codopant": "Ti", "share": 25}, "added_cations_1e14_per_cm2": {"Ti": 1.81, "V": 5.44}, "method": "Learned potentials made this structure. NEP89 quenched the two films, and PET-MAD relaxed them, and then, with every mass set to 25 u, melted the middle of the stack at 5000 K, held it at 3200 K for 4.5 ps, cooled it to 1400 K in 9 ps and then to 100 K, and relaxed it. r²SCAN at 500 eV (PAW, Γ point, dipole correction) then relaxed it for up to 12 steps, towards 0.12 eV/Å. Atoms tagged 0 stayed where the potentials put them, and those tagged 2 moved as one body. The undoped stacks' and crystalline oxides' values were calculated beforehand in the DFT code, with the same PAW files. A threshold shift is the vacuum step of a blank, which is the same stack with a layer of HfO₂, less this stack's.", "check_against_measurements": "This method missed its check: for six elements, differences between mean shifts were 0.32 V off, where 0.25 was allowed and predicting no change gives 0.44. That supports a large change's direction, and not its size. The other quantities are unchecked. Measured with Ti alone, in other stacks: about +0.25 V for 1 nm of its oxide (Maeng et al., Applied Physics Letters 96, 082905, 2010). No measured shift was compared for V.", "limits": "There is no silicon channel, gate metal or fixed charge, and the layer was put at the interface by hand. The potentials have no explicit long-range electrostatics. PET-MAD's energies favour large dipoles more than r²SCAN's do, so it probably exaggerates differences between layers. The slab's free faces can set its gap. The melt's height is fixed by an assumed volume for each oxide, which the added thickness mostly repeats.", "note": "This is one small glass. Its step scatters from glass to glass by 0.6 to 1.2 V, depending on the layer, so only the mean of many is a prediction. A state's shares are as the DFT code divides it among the atoms, and another division would give other shares.", "zero_of_the_shifts": "The blank only adds HfO₂ to HfO₂, which should shift nothing, yet its vacuum step lies 0.26 ± 0.05 V from that of the stack with no layer, for an unknown cause. So the zero of these shifts is unsure by about that much, and those from the blank were mostly more negative than the measured ones. This layer's mean shift is negative from the blank and positive from the stack with no layer, so the calculation doesn't show which way it moves a threshold.", "threshold_shift_of_all_cells_V": {"mean": -0.222, "standard_error": 0.061, "cells": 125, "mean_from_the_stack_with_no_layer": 0.061}, "r2SCAN": {"vacuum_step_hafnia_less_silica_eV": -2.307, "slab_gap_eV": 2.225, "highest_filled_state_shares": {"Si": 0.0, "O": 0.94, "Hf": 0.02, "V": 0.03, "Ti": 0.01}, "lowest_empty_state_shares": {"Si": 0.0, "O": 0.26, "Hf": 0.01, "V": 0.69, "Ti": 0.04}, "threshold_shift_V": -0.095, "largest_force_left_eV_per_angstrom": 0.11, "dopants": {"Ti": {"effective_coordination_number": 4.2, "oxygen_bond_angstrom": 1.873, "share_of_its_oxygens_on_Si": 0.1, "share_of_its_oxygens_on_Hf": 0.6}, "V": {"effective_coordination_number": 3.87, "oxygen_bond_angstrom": 1.717, "share_of_its_oxygens_on_Si": 0.23, "share_of_its_oxygens_on_Hf": 0.41}}, "Si_O_Si_bridges": 45, "oxygens_on_one_Si": 6, "O_O_bonds": 0}, "structure_from_the_learned_potentials": {"cell_angstrom": [10.5, 10.5, 30.0], "elements": "Si O O O O O Si Si Si O O Si O O O O Si O Si O O Si Si O O O Si O O Si O O Si Si O Si O Si O O Si Si Si O O O O O Si O O O O O O O O O Si O O O Si O Si O Si O O O Si O Hf Hf Hf O O O O O O O O O O O O Hf Hf Hf O O Hf Hf Hf O Hf Hf O Hf Hf O O O O O Hf O O O Hf Hf O Hf O O O Hf O Hf O O O O O O O O Hf O O O O O O Hf Hf Hf O Hf O O O O V O O Ti O O O O O O O O V O V O Ti O V V O O O O O O V", "tags": "111000101110100101011000000101000111100011001001010100101011011010010101222211222112211111121122212121211122111121112212211112222212212122211122111111111111111111111111111", "positions_angstrom": [[9.864, 6.437, 11.071], [10.212, 7.973, 10.615], [4.228, 10.295, 9.835], [1.648, 9.165, 5.767], [3.771, 7.743, 5.389], [7.476, 1.032, 6.03], [3.362, 2.839, 12.726], [8.667, 5.42, 8.443], [7.335, 6.764, 12.974], [3.061, 1.848, 13.939], [5.852, 4.04, 10.955], [5.131, 8.196, 6.176], [0.489, 1.07, 14.165], [7.151, 5.95, 8.323], [3.136, 3.356, 7.332], [7.014, 8.338, 12.942], [9.757, 3.975, 6.421], [9.116, 5.465, 9.994], [4.71, 3.02, 7.304], [4.032, 2.204, 11.357], [1.884, 4.292, 9.54], [0.182, 9.459, 6.383], [2.316, 7.725, 6.085], [6.136, 0.165, 8.052], [9.752, 8.157, 6.046], [8.655, 4.036, 7.609], [6.038, 0.501, 6.493], [2.016, 9.411, 11.094], [9.465, 2.635, 5.616], [2.04, 4.776, 11.099], [4.958, 1.707, 6.366], [1.26, 6.576, 5.666], [10.224, 6.617, 6.231], [3.564, 9.155, 10.802], [1.508, 0.773, 16.577], [5.314, 2.612, 10.434], [10.227, 9.263, 15.433], [5.891, 5.716, 7.334], [1.317, 1.88, 8.634], [0.708, 3.971, 7.138], [5.841, 0.038, 9.632], [4.943, 4.95, 11.963], [0.189, 0.71, 8.793], [9.818, 6.382, 7.802], [0.015, 9.413, 12.728], [0.458, 9.828, 7.959], [9.933, 0.17, 5.667], [6.339, 1.373, 10.425], [9.016, 1.282, 6.384], [1.994, 3.554, 12.163], [6.062, 6.858, 6.16], [10.422, 0.178, 10.303], [9.345, 1.273, 8.004], [4.539, 5.926, 8.226], [3.635, 7.731, 10.026], [2.402, 7.455, 7.696], [8.765, 6.46, 12.286], [9.585, 5.311, 5.493], [0.398, 9.357, 11.164], [3.55, 5.419, 11.238], [4.741, 8.423, 7.747], [4.483, 9.05, 12.14], [10.161, 10.208, 14.084], [5.104, 2.772, 8.849], [6.077, 9.418, 12.179], [5.697, 9.625, 5.67], [1.774, 3.389, 8.203], [0.804, 5.773, 11.438], [5.662, 4.224, 6.735], [5.974, 6.097, 12.412], [3.788, 7.325, 8.502], [6.555, 9.416, 10.594], [4.39, 4.516, 24.171], [7.89, 9.768, 24.189], [6.139, 1.852, 23.074], [7.89, 0.736, 22.797], [0.897, 4.774, 18.883], [5.926, 9.865, 17.835], [6.141, 8.474, 24.558], [4.391, 3.263, 22.586], [7.893, 8.518, 22.604], [8.965, 9.418, 18.325], [9.13, 6.72, 16.818], [6.137, 5.663, 24.604], [6.136, 0.417, 24.61], [4.126, 2.156, 18.97], [6.03, 2.092, 20.923], [2.498, 6.131, 19.07], [4.522, 8.636, 20.511], [6.049, 6.046, 19.147], [6.359, 9.815, 20.448], [4.39, 0.736, 22.789], [9.668, 5.841, 19.208], [0.959, 3.421, 20.455], [4.389, 9.77, 24.186], [0.889, 0.737, 22.79], [0.889, 4.517, 24.176], [7.937, 3.261, 20.429], [4.392, 8.515, 22.603], [5.799, 0.864, 19.218], [7.888, 4.516, 24.175], [1.151, 10.069, 19.206], [2.639, 0.42, 24.607], [4.537, 4.512, 16.004], [4.403, 7.229, 19.041], [9.588, 4.596, 20.753], [2.641, 7.106, 23.083], [9.636, 3.224, 24.55], [9.705, 2.067, 20.848], [7.213, 1.559, 15.581], [4.257, 3.475, 20.522], [0.726, 8.609, 20.488], [9.642, 8.476, 24.56], [7.975, 8.595, 20.411], [9.635, 7.28, 20.923], [1.207, 3.294, 15.521], [7.89, 5.991, 22.791], [9.639, 1.854, 23.078], [2.615, 7.674, 20.836], [9.641, 7.107, 23.084], [2.641, 5.664, 24.604], [3.935, 10.312, 19.679], [9.546, 9.862, 20.724], [0.755, 7.248, 19.001], [2.632, 2.253, 21.034], [2.641, 3.224, 24.542], [0.885, 3.264, 22.592], [9.641, 0.419, 24.611], [2.64, 1.853, 23.073], [7.889, 3.264, 22.589], [2.69, 4.792, 20.648], [9.639, 5.664, 24.604], [0.891, 5.989, 22.79], [6.152, 7.32, 20.935], [0.89, 8.514, 22.602], [9.866, 0.756, 19.143], [0.89, 9.771, 24.185], [6.14, 7.106, 23.083], [6.138, 3.222, 24.543], [2.54, 0.805, 18.288], [4.306, 4.654, 18.629], [6.221, 4.54, 20.415], [4.391, 5.989, 22.786], [2.64, 8.476, 24.556], [7.918, 5.662, 16.087], [7.485, 6.288, 14.535], [4.867, 7.549, 16.102], [8.083, 2.628, 17.205], [3.38, 9.657, 17.189], [6.257, 0.272, 13.07], [3.057, 6.351, 14.414], [2.573, 6.236, 17.05], [8.421, 4.068, 15.94], [7.816, 1.586, 19.13], [7.864, 6.972, 19.121], [6.627, 5.716, 17.16], [4.879, 9.271, 16.589], [0.999, 2.05, 18.967], [1.719, 1.832, 15.207], [5.198, 10.235, 15.268], [9.005, 8.686, 16.646], [9.424, 1.566, 17.243], [3.753, 6.184, 15.82], [4.55, 3.336, 17.264], [6.088, 2.57, 17.565], [7.548, 9.22, 15.79], [8.405, 4.104, 18.573], [4.448, 3.993, 13.179], [3.474, 2.204, 16.679], [8.606, 0.126, 13.944], [7.041, 0.175, 14.702]]}, "structure_after_r2SCAN": {"cell_angstrom": [10.5, 10.5, 30.0], "elements": "Si O O O O O Si Si Si O O Si O O O O Si O Si O O Si Si O O O Si O O Si O O Si Si O Si O Si O O Si Si Si O O O O O Si O O O O O O O O O Si O O O Si O Si O Si O O O Si O Hf Hf Hf O O O O O O O O O O O O Hf Hf Hf O O Hf Hf Hf O Hf Hf O Hf Hf O O O O O Hf O O O Hf Hf O Hf O O O Hf O Hf O O O O O O O O Hf O O O O O O Hf Hf Hf O Hf O O O O V O O Ti O O O O O O O O V O V O Ti O V V O O O O O O V", "tags": "111000101110100101011000000101000111100011001001010100101011011010010101222211222112211111121122212121211122111121112212211112222212212122211122111111111111111111111111111", "positions_angstrom": [[9.927, 6.43, 11.015], [10.289, 7.935, 10.483], [4.239, 10.32, 9.85], [1.648, 9.165, 5.767], [3.771, 7.743, 5.389], [7.476, 1.032, 6.03], [3.47, 2.917, 12.735], [8.667, 5.42, 8.443], [7.397, 6.83, 12.884], [3.198, 1.986, 14.001], [5.939, 4.053, 10.913], [5.131, 8.196, 6.176], [0.841, 0.784, 13.936], [7.151, 5.95, 8.323], [3.136, 3.356, 7.332], [7.093, 8.408, 12.898], [9.757, 3.975, 6.421], [9.15, 5.436, 9.985], [4.71, 3.02, 7.304], [4.132, 2.228, 11.396], [1.902, 4.29, 9.536], [0.182, 9.459, 6.383], [2.316, 7.725, 6.085], [6.136, 0.165, 8.052], [9.752, 8.157, 6.046], [8.655, 4.036, 7.609], [6.038, 0.501, 6.493], [2.038, 9.402, 11.146], [9.465, 2.635, 5.616], [2.1, 4.791, 11.075], [4.958, 1.707, 6.366], [1.26, 6.576, 5.666], [10.224, 6.617, 6.231], [3.586, 9.169, 10.812], [1.33, 0.895, 16.518], [5.377, 2.624, 10.419], [10.276, 9.198, 15.362], [5.891, 5.716, 7.334], [1.317, 1.88, 8.634], [0.708, 3.971, 7.138], [5.849, 0.05, 9.615], [5.028, 5.002, 11.878], [0.189, 0.71, 8.793], [9.818, 6.382, 7.802], [-0.097, 9.252, 12.643], [0.458, 9.828, 7.959], [9.933, 0.17, 5.667], [6.39, 1.378, 10.394], [9.016, 1.282, 6.384], [2.092, 3.593, 12.165], [6.062, 6.858, 6.16], [10.448, 0.16, 10.303], [9.345, 1.273, 8.004], [4.539, 5.926, 8.226], [3.655, 7.752, 10.028], [2.402, 7.455, 7.696], [8.834, 6.517, 12.238], [9.585, 5.311, 5.493], [0.418, 9.31, 11.112], [3.617, 5.431, 11.166], [4.741, 8.423, 7.747], [4.546, 9.094, 12.133], [10.259, 10.115, 13.997], [5.104, 2.772, 8.849], [6.14, 9.448, 12.114], [5.697, 9.625, 5.67], [1.774, 3.389, 8.203], [0.858, 5.777, 11.423], [5.662, 4.224, 6.735], [6.052, 6.176, 12.279], [3.788, 7.325, 8.502], [6.583, 9.408, 10.532], [4.268, 4.649, 24.03], [7.768, 9.902, 24.048], [6.018, 1.985, 22.934], [7.768, 0.87, 22.656], [0.772, 4.919, 18.743], [5.918, 9.965, 17.703], [6.02, 8.607, 24.418], [4.269, 3.396, 22.446], [7.772, 8.651, 22.463], [8.907, 9.514, 18.231], [9.078, 6.748, 16.786], [6.016, 5.796, 24.463], [6.015, 0.55, 24.47], [4.068, 2.252, 18.837], [5.914, 2.208, 20.787], [2.363, 6.27, 18.922], [4.398, 8.741, 20.373], [5.937, 6.176, 19.001], [6.234, 9.926, 20.331], [4.268, 0.869, 22.648], [9.546, 5.98, 19.051], [0.833, 3.568, 20.316], [4.267, 9.903, 24.045], [0.768, 0.87, 22.649], [0.768, 4.65, 24.036], [7.819, 3.396, 20.277], [4.27, 8.648, 22.462], [5.697, 0.956, 19.091], [7.766, 4.649, 24.034], [1.053, 10.222, 19.104], [2.518, 0.553, 24.466], [4.438, 4.674, 15.856], [4.285, 7.346, 18.899], [9.459, 4.726, 20.606], [2.52, 7.239, 22.943], [9.514, 3.357, 24.409], [9.572, 2.196, 20.713], [7.183, 1.69, 15.421], [4.148, 3.577, 20.376], [0.601, 8.745, 20.346], [9.521, 8.609, 24.419], [7.862, 8.726, 20.28], [9.517, 7.411, 20.781], [0.929, 3.211, 15.14], [7.768, 6.124, 22.65], [9.517, 1.988, 22.938], [2.487, 7.794, 20.696], [9.519, 7.24, 22.944], [2.52, 5.798, 24.463], [3.826, 10.401, 19.516], [9.426, 9.997, 20.609], [0.633, 7.401, 18.846], [2.518, 2.369, 20.886], [2.519, 3.357, 24.401], [0.763, 3.397, 22.452], [9.519, 0.552, 24.47], [2.518, 1.986, 22.932], [7.767, 3.397, 22.448], [2.584, 4.914, 20.483], [9.518, 5.797, 24.464], [0.77, 6.122, 22.65], [6.028, 7.436, 20.8], [0.768, 8.648, 22.462], [9.757, 0.886, 19.014], [0.768, 9.904, 24.044], [6.019, 7.24, 22.942], [6.017, 3.355, 24.403], [2.428, 0.963, 18.174], [4.197, 4.76, 18.48], [6.102, 4.667, 20.264], [4.269, 6.122, 22.645], [2.518, 8.61, 24.416], [7.855, 5.736, 16.007], [7.486, 6.386, 14.46], [4.783, 7.7, 16.014], [7.96, 2.715, 17.049], [3.391, 9.98, 16.948], [6.413, 0.342, 12.932], [2.997, 6.525, 14.273], [2.466, 6.374, 16.903], [8.343, 4.148, 15.809], [7.68, 1.723, 18.972], [7.733, 7.112, 18.991], [6.518, 5.817, 17.025], [4.871, 9.436, 16.43], [0.867, 2.204, 18.848], [1.71, 1.844, 15.086], [5.308, 10.31, 15.084], [9.009, 8.728, 16.57], [9.314, 1.671, 17.126], [3.668, 6.348, 15.688], [4.417, 3.51, 17.115], [5.938, 2.712, 17.337], [7.606, 9.316, 15.686], [8.275, 4.233, 18.434], [4.552, 4.093, 13.138], [3.154, 2.504, 16.646], [8.776, 0.277, 13.971], [7.141, 0.279, 14.567]]}, "run_times": ["melt and quench of 2 cells with the learned potential PET-MAD, 64 runs (171 atoms): 2,806 to 5,474 s each on 4 vCPUs (AMD EPYC, Intel Xeon).", "r²SCAN relaxation, 127 runs (171 atoms): 115 to 875 s each on 16 vCPUs (AMD EPYC, Intel Xeon).", "HSE06 single point, 4 runs (171 atoms): 516 to 1,240 s each on 16 vCPUs (AMD EPYC, Intel Xeon)."]}